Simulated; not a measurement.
{"formula": "Cu2ZnGaS4", "space_group": "I-42m", "property": "optical response and colour of a metal", "method": {"name": "r²SCAN", "program": "dft", "known_error": "In our tests on 21 metals, its reflectance near 633 nm missed the measured one by 4 percentage points in the median, but by 19 to 28 in copper, TiN and AuAl₂, and in an earlier test by 38 in VN."}, "notes": ["The spectrum is that of independent particles, without local fields or spin–orbit coupling. The free electrons' damping isn't calculated, but taken as 0.1 eV. The transitions between bands are smeared by 0.1 eV, and their lifetimes, which would smooth peaks and dips, are left out.", "A reflectance is a flat surface's at normal incidence, and the colour is that of its mirror reflection in daylight. They and ε are means over polarisations. The film is free-standing and has that mean ε, and the sunlight is AM1.5G. The sphere is far smaller than the wavelength, and a value for a range is a mean over photon energy.", "r²SCAN puts the filled d bands of Cu too high, so any transitions from them begin too low, in a true metal by some tenths of an eV.", "The lowest plasmon is taken as the first energy at which ε₁ rises through zero with an ε₂ under 2, or under 5 if that zero is sharp. The strongest peak of energy loss can lie far higher."], "values": {"unscreened_plasma_energy_of_free_electrons_eV": 2.72, "least_unscreened_plasma_energy_over_polarisations_eV": 2.48, "polarisation_of_plasmon_and_onset": "across c", "lowest_plasmon_eV": 1.45, "interband_onset_eV": null, "width_of_clear_window_above_plasmon_eV": 0.47, "reflectance_percent": {"450 nm": 17, "550 nm": 11, "633 nm": 12, "650 nm": 11}, "permittivity_at_633_nm": {"ε1": 3.8, "ε2": 1.1}, "interband_ε2": {"0.5 eV": 14, "0.75 eV": 4.5, "1 eV": 2.1, "1.25 eV": 0.53, "1.5 eV": 0.29, "2 eV": 1.1, "3 eV": 0.65, "5 eV": 6.1}, "colour_CIELAB": {"L*": 41, "a*": 3, "b*": -13, "C*": 13}, "sunlight_absorbed_by_an_opaque_piece_percent": 70, "daylight_through_a_10_nm_film_percent": 91, "width_of_hyperbolic_range_eV": 0.06, "absorption_of_a_small_sphere_in_water_um2_per_um3": {"400 to 700 nm": 2.4, "700 to 1350 nm": 20}, "mean_interband_ε2_from_800_to_2500_nm": 3.3}, "structure": {"cell": {"a": 5.257, "c": 10.722}, "sites": [["Cu", "4d", 0, 0.5, 0.25], ["Zn", "2a", 0, 0, 0], ["Ga", "2b", 0, 0, 0.5], ["S", "8i", 0.2469, 0.2469, 0.3724]], "relaxed_in": "r²SCAN", "starting_structure": "a calculated one from the Alexandria database"}, "ground_state": {"method": "r²SCAN", "program": "dft", "energy_above_hull_meV_per_atom": 17, "magnetic_order": "none"}, "notes_on_the_results": {"notes": ["The free electrons' plasma energy is 2.72 eV (2.8 across c and 2.5 along c). The plasmon is given for light polarised across c, where the crystal conducts best. With the transitions between bands, the lowest plasmon lies at 1.45 eV, where that polarisation's ε₁ rises through zero and ε₂, with the free electrons' part, is 0.60. By axis, the lowest plasmons are: 1.45 eV across c and 1.26 eV along c.", "Up to 8 eV, the mean ε₂ of the transitions between bands has local peaks of 1.1 at 2.0 eV, 9.2 at 5.5 eV and 9.2 at 7.3 eV. For light polarised across c, the ε₂ of the transitions between bands is already over 1 at 0.3 eV, the lowest energy that is looked at, so no onset is given. But it falls under 1 higher up. Counting only energies below 5 eV, it stays there longest from 2.13 eV, and that stretch ends at 3.18 eV. It stays under 1 from the plasmon up to 1.92 eV, which is a clear window of 0.47 eV.", "Between 0.5 and 5 eV, a small sphere of it in water absorbs with its most prominent peak at 1.18 eV, where its cross-section for each volume is 79 μm² per μm³ and ε is −3.4 + 1.2i for the polarisation that absorbs most. The sphere's plasmon needs ε₁ near −3.5 and a small ε₂.", "From 1.31 eV to 1.37 eV the crystal is hyperbolic: ε₁ is negative for one polarisation and positive for another, and in both larger in size than ε₂. The loss matters least at 1.33 eV, where ε is −1.2 + 0.84i across c and 0.88 + 0.59i along c. Its lower end is set by the positive ε₁, and just beyond it ε is 0.52 + 0.63i along c. Its upper end is set by the negative ε₁, and just beyond it ε is −0.68 + 0.74i across c."]}, "run_times": {"this_property": ["r²SCAN single point with independent-particle optics (8 atoms, 392 k-points, 196-point k-mesh for the optics, 88 bands, k·p interpolation between the k-points): 42 s on 4 vCPUs (AMD EPYC)."]}}